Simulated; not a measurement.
{"title": "A matched pair for the selective deposition of Mo: Mo(cht)(CO)₃, with no inhibitor, on Pt(111) and on SiO₂", "precursor": "Mo(cht)(CO)₃ [tricarbonyl(cycloheptatriene)molybdenum]", "co-reactant": "H₂ [hydrogen]", "series": ["Selective deposition: Mo(cht)(CO)₃ [tricarbonyl(cycloheptatriene)molybdenum], with no inhibitor, on two surfaces. The first is each member in turn, and the second is amorphous SiO₂ with 4.1 OH per nm²", "Selective deposition: each precursor, with no inhibitor, on two surfaces. The first is bare Pt(111), and the second is amorphous SiO₂ with 4.1 OH per nm²"], "method": "Plane-wave PAW DFT, on periodic slabs. Learned potentials quenched any glass and proposed the poses and paths, and r²SCAN+rVV10 refined the lowest, so it gives the structures, bond lengths and charges. The other functionals' energies are single points on those structures, with hybrids only where the slab has a gap. A lower pose or path may exist, and only a few sorts of first reaction were searched.", "known_errors": "Such calculations failed our test of whether they predict a measured selectivity. A kinetic rule, which we fixed beforehand, turned their energies into a call of growth on one surface, on the other, or with no selectivity. It was right for 22 of 50 published cases (44%), where always saying “no selectivity” is right for 25. Of the 25 selective cases it got 6 and had 3 backwards, and it called 9 of the other 25 selective. Where all the functionals agreed it was right for 19 of 38. On 24 further cases it got 11, as does that same guess. This tests the slabs, the energies and that rule together, and says nothing of any one energy's accuracy. The simpler comparisons of rates that are given here weren't tested themselves, and neither they nor the methods' agreement should be read as a forecast of whether or where a film grows. Each surface is one small, ideal patch, which is taken to stay as it is. A rate is that of the most reactive site that was found, however scarce, so a face with few such sites can seem as reactive as one with many. Steps, grain boundaries, dirt, later reactions, the precursor's decomposition in the gas and the growth of nuclei are left out, so a ratio of first steps' rates isn't a film's selectivity. This method's transition states missed our check against measurements: r²SCAN+rVV10 put 18 of 19, mostly of small molecules on silicon and metals, lower against the gas than experiments do, and was off by 0.38 eV on average (76% of their mean size, or 3.7 decades in a rate at 250 °C), and rev-vdW-DF2 by 0.30 eV (59%). A second check judged r²SCAN+rVV10's mean errors by pass marks that we fixed beforehand. Its measurements are mostly of small molecules, and its desorptions mostly of weakly bound ones, near 200 K. The 55 free-energy barriers to desorption from metals were 22% off, mostly too high, which passes, but is no better than guessing one value for all (rev-vdW-DF2 was 30% off, mostly too low, and misses). Without Au and Ag r²SCAN+rVV10's error is 32%, which would miss. The 31 on bare oxides and graphite were 18% off, which passes (rev-vdW-DF2 was 29% off, and misses). The 20 prefactors of desorption were 1.5 decades off, mostly too high, which only just passes, but is no better than guessing one value for all. The 16 free-energy barriers to a first reaction on metals were 26% off, mostly too low, which misses (rev-vdW-DF2 was 26% off, mostly too low, and misses). The 14 free-energy barriers to a layer's decomposition on metals were 51% off, mostly too high, which misses, and is no better than guessing one value for all (rev-vdW-DF2 was 50% off, and misses). The worst was four times too high, in a perfect layer that left its fragments no free site, and 3 more layers gave no value. The 10 chances that a precursor reacts at a collision were 4.2 decades off, too high in 8, which misses, and is no better than guessing one value for all (rev-vdW-DF2 was 4.0 decades off, too high in 8, and misses). About half of those references are our estimates from the dose that saturates a face, whereas the calculation is for its best site. The 12 chances that H₂ or CH₄ reacts at a collision with a metal were 1.6 decades off, too high in 12, which passes (rev-vdW-DF2 was 1.0 decades off, too high in 10, and passes). The 43 full layers' densities were 27% off, which misses. On metals the outcome was right for 42 of 43 molecules that react on heating, and 18 of 27 that leave whole, which misses. Another 5 of its slowest cases hadn't ended. No rate was checked for a precursor of Mo, Ru or Hf, on a native oxide, or for any precursor on a layer. The SiO₂ slab isn't in its lowest form. The values here count from the slab as it was prepared, unless they say otherwise.", "definitions": "Energies are electronic ones, in eV, with no zero-point term. A binding energy, a top and a reaction energy count from the surface and the molecule apart, and are negative where they lie lower. A reaction's top is its highest saddle, or what stands in for one, and its products may lie higher still. Its barrier is that top above the whole molecule's bound state, as it's given. No barrier was searched between that state and the gas or a path's start, so the desorption barrier is taken as the binding's size. A reaction's values are those of the site where its path was followed, and its product may lie lower at another. A table of the fastest reaction's rates takes each method's own fastest at each temperature. A star marks what is bound to the surface, and ·H a molecule or ligand that has taken up a hydrogen.", "rates": {"about": "Rates are by transition-state theory, from each named method's energies on r²SCAN+rVV10's structures, with a value for each temperature. The spread is the range of the methods' logarithms. rev-vdW-DF2 and optB88-vdW are close kin, so their agreement shows little. Gases are ideal, with their translation, rigid rotation, symmetry number and spin. Calculated vibrations are r²SCAN+rVV10's harmonic ones, of the whole molecule and of the surface's light atoms that it engages. A small imaginary one counts as real, and any under 50 cm⁻¹ is raised to that. Estimated vibrations come from a rule of ours, which turns a gas's rigid motions into soft vibrations and is fitted to calculated ones, so their prefactors are only typical ones. On 919 calculated states, most of them outside that fit, it misses the free energy's thermal part by 12% on average (about 13-fold in a rate at 280 °C), and by far more with bulky ligands, so it's shifted to match a like calculated state where there is one. Where H₂ meets a precursor's fragment, the estimate for a top or an added product is instead the median of the like calculated ones, which misses those by 7% on average. Every site is taken to cover 0.2 nm², to match the calculated one, to ignore its neighbours and to trap each molecule that strikes it while it's empty. Desorption follows from that by detailed balance. “At once” marks a constant over kT/h, about 10¹³ s⁻¹, where this theory fails and no spread is given. A reaction's rate is how fast an unreacted site is converted for good, if that were its only reaction. A product can fall back until its by-product leaves, or until a further step uses it up, which is assumed to take a second. Only the time that a site spends unreacted is counted, so a rate can exceed that step's. A reaction with no barrier, whose product lies below the bound molecule, is taken straight from the gas, with no wait as that molecule, so its rate is an upper limit. An H atom that splits off an arriving molecule on a metal is assumed not to return. The rate includes the wait for a molecule, so it can't exceed the collisions, and methods that all reach that limit may still differ on the barrier. Tunnelling, other conformers and a weakly bound molecule's free gliding are left out, so the spread isn't the whole error. These are single steps on an ideal face, and not rates of growth.", "celsius": [150, 250, 350], "pressures_Pa": {"precursor": 10, "co-reactant": 100}}, "surfaces": {"Pt(111)": {"is": "bare Pt(111)", "work_function_eV": {"r²SCAN+rVV10": 5.82}}, "SiO₂": {"is": "amorphous SiO₂ with 4.1 OH per nm²", "note": "This is one patch of 1.5 nm² of one glass, whose sites differ from each other and from other patches'. It has strained small rings, and hollows about 5 Å deep.", "slab's_band_edges_from_the_vacuum_eV": {"r²SCAN+rVV10": {"highest_filled": -8.15, "lowest_empty": -1.93}, "HSE06-D3(BJ)": {"highest_filled": -9.09, "lowest_empty": -1.75}}}}, "precursor_on_the_clean_surfaces": {"SiO₂": {"cell": "1.45 nm², 101 atoms before the gas, 1×1 k-points and 540 eV", "doubts": ["The loss of its triene wasn't among the sorts that were searched, and might be faster than any that is given."], "whole_molecule": {"held_by": "2 hydrogen bonds between its O and the face's H", "shortest_distances_Å": {"its O to the face's H": 1.8}, "its_most_stretched_bond": "Mo–C, by 3%", "bader_charge_of_the_bound_molecule_e": 0.03, "binding_energy_eV": {"r²SCAN+rVV10": -1.15, "rev-vdW-DF2": -1.04, "optB88-vdW": -1.39, "HSE06-D3(BJ)": -1.27, "ωB97M-V": -1.16, "spread": "0.35 eV (30%)"}, "vibrations": "calculated", "desorption": {"log10_prefactor_per_second_at_250_C": 19.2, "log10_rate_constant_per_second": {"r²SCAN+rVV10": [6.8, 9.2, 10.8], "rev-vdW-DF2": [8.1, 10.3, 11.7], "optB88-vdW": [4.0, 6.9, 8.8], "HSE06-D3(BJ)": [5.3, 8.0, 9.8], "ωB97M-V": [6.7, 9.1, 10.7], "spread": [4.1, 3.4, 2.9]}}}, "fastest_reaction_by_r²SCAN+rVV10_at_250_C": {"equation": "O–H* + Mo(cht)(CO)₃ → O–Mo(CO)₃(cht·H)*", "doubts": ["Some of these results are doubtful; see the notes after them."], "sort": "addition of the face's O–H to its cht ligand and its Mo", "lengths_at_its_top_Å": {"O–H, parting": 1.39, "H–C, forming": 1.4, "Mo–O, forming": 3.32}, "bader_charge_of_the_gas's_atoms_at_its_end_e": 0.75, "barrier_eV": {"r²SCAN+rVV10": 1.2, "rev-vdW-DF2": 1.09, "optB88-vdW": 1.13, "HSE06-D3(BJ)": 1.25, "ωB97M-V": 1.19, "spread": "0.16 eV (13%)"}, "reaction_energy_eV": {"r²SCAN+rVV10": -1.12, "rev-vdW-DF2": -1.01, "optB88-vdW": -1.33, "HSE06-D3(BJ)": -1.15, "ωB97M-V": -1.28, "spread": "0.32 eV (29%)"}, "vibrations": "calculated", "log10_prefactor_per_second_at_250_C": 13.8, "notes_on_the_results": {"doubts": ["By r²SCAN+rVV10 at 250 °C its product mostly falls back, so its rate rests on the assumed further step, and would be higher if that is quicker.", "A path with a saddle 0.14 eV lower was passed over, for its poorer product or its other stages."]}}, "other_reactions": [{"equation": "Mo(cht)(CO)₃ → Mo(cht)(CO)₂* + CO", "r²SCAN+rVV10": {"reaction_energy_with_the_by_product_in_the_gas_eV": 0.73}}]}}, "co_reactant_on_the_clean_surface": {"Pt(111)": {"doubts": ["Some of these results are doubtful; see the notes after them."], "whole_molecule": {"held_by": "no bond or hydrogen bond, going by distances", "shortest_distances_Å": {"its H to the face's Pt": 2.55}, "bader_charge_of_the_bound_molecule_e": -0.01, "binding_energy_eV": {"r²SCAN+rVV10": -0.08, "rev-vdW-DF2": -0.05, "optB88-vdW": -0.07, "spread": "0.03 eV"}, "vibrations": "calculated", "desorption": {"log10_prefactor_per_second_at_250_C": 11.1, "log10_rate_constant_per_second": {"r²SCAN+rVV10": [11.1, 11.1, 11.1], "rev-vdW-DF2": [11.4, 11.4, 11.3], "optB88-vdW": [11.2, 11.2, 11.2], "spread": [0.3, 0.3, 0.2]}}}, "fastest_reaction_by_r²SCAN+rVV10_at_250_C": {"equation": "H₂ → H* + H* (one of its paths)", "doubts": ["Some of these results are doubtful; see the notes after them."], "sort": "a reaction in which its H–H bond parts", "bader_charge_of_the_gas's_atoms_at_its_end_e": -0.01, "reaction_energy_eV": {"r²SCAN+rVV10": -1.05, "rev-vdW-DF2": -0.78, "optB88-vdW": -0.69, "spread": "0.36 eV (34%)"}, "vibrations": "calculated", "notes_on_the_results": {"doubts": ["No barrier was found on the path to its product. By r²SCAN+rVV10 at 250 °C its H could return within a second, so its rate holds only if that H is carried off."]}}, "log10_rate_of_the_fastest_reaction_per_site_per_second": {"r²SCAN+rVV10": [6.3, 6.2, 6.2], "rev-vdW-DF2": [6.3, 6.2, 6.2], "optB88-vdW": [6.3, 6.2, 6.2], "spread": [0.0, 0.0, 0.0]}, "other_reactions": [{"equation": "H₂ → H* + H* (one of its paths)", "doubts": ["Some of these results are doubtful; see the notes after them."], "r²SCAN+rVV10": {"top_eV": -0.06, "reaction_energy_eV": -1.05}, "notes_on_the_results": {"doubts": ["Its saddle is very loose, or another motion's."]}}], "notes_on_the_results": {"doubts": ["The program warned of the electronic state or energy of the bound molecule (unconfirmed nonmagnetic state)."]}}}, "comparison": {"about": "These are calculated steps on ideal slabs, and no forecast of whether or where a film grows, even where the methods agree. A rule that we built on such steps called 22 of 50 published cases of selective deposition rightly (44%), where always saying “no selectivity” gets 25. What follows comes from the same states as the rates above. The precursor's uptake is how often an empty site gains it for at least a second. Where the bound molecule stays that long, every collision is assumed to count, less any that a calculated saddle before that state turns back. Otherwise it's the collisions times the chance of its likeliest reaction that leaves its central atom there. It has a range where a product can fall back or carry that atom off, or where the whole molecule, if it ignored its neighbours, would fill most sites but leaves within a second, as the further step that uses that state up takes a second or no time. Where r²SCAN+rVV10 has a by-product leave within that second, its calculated exit is the further step, and gives no range.", "log10_of_the_precursor's_uptake_on_Pt(111)_over_that_on_SiO₂": {"r²SCAN+rVV10": [6.4, "5.8 to 8.5", "5.7 to 10.0"], "rev-vdW-DF2": ["5.8 to 7.6", "5.8 to 9.6", "5.7 to 11.0"], "optB88-vdW": ["0.0 to 3.7", "2.8 to 6.5", "3.2 to 8.3"], "spread": [6.4, 3.1, 2.7]}, "at_250_C": "By r²SCAN+rVV10, on Pt(111) the precursor binds by 4.4 eV and stays, and is assumed to be taken up at every collision, which is an upper limit, as any barrier on its way in is left out. On Pt(111) its bound state already has a bond far longer than in the gas, and so is partly reacted. On SiO₂ the precursor is taken up by reacting (O–H* + Mo(cht)(CO)₃ → O–Mo(CO)₃(cht·H)*), at about 10^-4 s⁻¹, or at about 10^-2 s⁻¹ if that product, which can fall back, is used up at once. On SiO₂ that reaction may have an easier way than the one that is given, so the rate may be too low. Its calculated uptake is at least tenfold faster on Pt(111) by all 3 methods."}, "run_times": {"about": "Measured hours of all the calculations that this pair draws on, most of which other records share. A card is a GPU.", "programs": ["dft", "dft", "PET-MAD-S 1.6.0", "simple-dftd3 1.7"], "r²SCAN+rVV10": {"core_hours": 993.25}, "rev-vdW-DF2": {"core_hours": 53.73}, "optB88-vdW": {"core_hours": 56.94}, "HSE06-D3(BJ)": {"core_hours": 26.84, "card_hours": 0.04}, "ωB97M-V": {"core_hours": 121.61, "card_hours": 0.1}, "searches, and other runs": {"core_hours": 292.73, "card_hours": 0.24}}}